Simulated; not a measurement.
{"formula": "CaAu2F12", "space_group": "P-4m2", "property": "relaxed structure and formation energy", "method": {"name": "r²SCAN+rVV10", "program": "our DFT code", "known_error": "On layered crystals in our tests, it missed measured formation enthalpies by 0.08 eV per atom and volumes by 1.9% on average; but in 131 F-rich crystals, r²SCAN+rVV10, mostly without a U, made every volume smaller than the measured one, by 6% on average. Its competing phases and elements may have used any of our builds. Put on one zero, their energies agreed within 0.13 meV per atom in nine of ten, but about one magnetic run in fifty ended in another state."}, "notes": ["A learned potential took the relaxation's first steps, and DFT finished it. No distortion of lower symmetry was looked for, except any that an order of spins or orbitals brings, so the crystal may be unstable against one.", "The values with spin–orbit coupling rest on a further run, with no atom moved. All the others leave it out. In our tests on six compounds, our DFT code and VASP differed by 0.01 eV per atom on average in the coupling's effect on the formation energy.", "The hull is built from a list of measured and predicted phases of these elements, in the same method. Most of those were relaxed by a learned potential and then loosely by DFT, which in a few left the potential's cell as it was.", "In our tests the cohesive energies of 22 transition metals missed by 0.4 eV per atom on average, and a compound carries its elements' errors in proportion.", "A label such as F1 counts that element's sites, in the structure's order.", "Through its 8 F, Ca shares edges with 4 Au. Through its 6 F, Au shares edges with 2 Ca.", "The formation energy is relative to fcc Ca, fcc Au and F₂ molecules.", "A real form can lie above another if it is made at high pressure or temperature. DFT can also misrank two forms, as r²SCAN puts rutile above anatase, and hcp Co above bcc.", "In our tests on compounds of Rh, Ir, Pd, Pt or Au with oxygen or a halogen, the gap in r²SCAN+rVV10 was typically 30 to 50% narrower than HSE06's, which may itself be too wide."], "structure": {"cell": {"a": 6.015, "c": 6.465}, "sites": [["Ca", "1a", 0, 0, 0], ["Au", "2g", 0, 0.5, 0.2391], ["F", "2g", 0, 0.5, 0.5316], ["F", "2g", 0, 0.5, 0.9435], ["F", "8l", 0.2066, 0.2579, 0.2282]], "relaxed_in": "r²SCAN+rVV10", "before_relaxation": {"source": "a calculated one from the Materials Project", "space_group": "P-4m2", "cell": {"a": 6.034, "c": 6.63}, "sites": [["Ca", "1a", 0, 0, 0], ["Au", "2g", 0, 0.5, 0.2359], ["F", "2g", 0, 0.5, 0.5228], ["F", "2g", 0, 0.5, 0.9459], ["F", "8l", 0.2068, 0.257, 0.2241]]}}, "values": {"formation_energy_eV_per_atom": -1.66, "energy_above_hull_meV_per_atom": 34, "cohesive_energy_eV_per_atom": 3.03, "band_gap_eV": 2.18, "gap_is_direct": true, "least_direct_gap_eV": 2.18, "density_g_per_cm3": 4.7, "volume_Å3_per_atom": 15.59, "magnetic_order": "none", "formation_energy_with_spin_orbit_eV_per_atom": -1.694, "band_gap_with_spin_orbit_eV": 2.08, "least_direct_gap_with_spin_orbit_eV": 2.17, "dimensions_of_bonding": 2, "is_polar": false, "nearest_neighbours_Å": {"Au–F": 1.89, "Ca–F": 2.48}, "neighbours": {"Ca": "8 F at 2.48 Å [CaF₈ cube; 4 more F at 3.03 Å]", "Au": "6 F (1 at 1.89, 1 at 1.91 and 4 at 1.92 Å) [AuF₆ octahedron, angles 81 to 99°]", "F1": "1 Au at 1.89 Å", "F2": "1 Au at 1.91 Å", "F3": "1 Au at 1.92 Å and 1 Ca at 2.48 Å"}, "shortest_distances_of_other_pairs_Å": {"Ca–Au": 3.38}, "lowest_mixture_of_other_formulas": [{"formula": "CaAuF7", "space_group": "P-1", "share_of_atoms": 0.6, "formation_energy_eV_per_atom": -2.142, "structure_is_from": "our own calculations"}, {"formula": "AuF5", "space_group": "P2_1/c", "share_of_atoms": 0.4, "formation_energy_eV_per_atom": -0.967, "structure_is_by_analogy": true}], "energy_above_that_mixture_meV_per_atom": 13}, "measured": ["Measured: volume 14.15 Å³/atom (diffraction)."], "notes_on_the_results": {"notes": ["The strongest bonds, judged by their lengths, form layers, and the shortest contact between those is F–F at 2.66 Å.", "The crystal lies 34 meV per atom above another structure of this formula, one built by analogy in space group C2. That structure has a formation energy of −1.694 eV per atom and 14.0 Å³ per atom, and is listed with 15 atoms in its primitive cell. On its own mesh of k-points, that structure's gap is 2.5 eV in r²SCAN+rVV10.", "The AuF₅ in the mixture lies 11 meV per atom below a measured form, which is in space group Pnma (COD 1510145).", "The relaxed crystal is itself among the listed phases, one from the Materials Project, and the Materials Project or the COD lists a sample in its space group.", "No moments survive from a start with parallel spins.", "The band gap is direct, at M."]}, "run_times": {"relaxation_and_ground_state": ["Our DFT code, r²SCAN+rVV10 single point, 2 runs (15 atoms, 36 k-points): 10 s and 14 s (spin-polarised) on 4 vCPUs (AMD EPYC).", "Our DFT code, r²SCAN+rVV10 relaxation (15 atoms, 36 k-points, 8 steps): 24 s on 4 vCPUs (AMD EPYC).", "Our DFT code, r²SCAN+rVV10 relaxation (15 atoms, 144 k-points, 2 steps): 5 s on 16 vCPUs (AMD EPYC).", "Our DFT code, r²SCAN+rVV10 single point with band energies (15 atoms, 36 k-points, bands at 54 k-points): 9 s on 16 vCPUs (AMD EPYC).", "Our DFT code, r²SCAN+rVV10 single point with band energies (15 atoms, 36 k-points, bands at 27 k-points): 18 s on 4 vCPUs (AMD EPYC).", "Our DFT code, r²SCAN+rVV10+SOC single point with band energies (15 atoms, 36 k-points, bands at 10 k-points): 14 s on 16 vCPUs (AMD EPYC).", "Together these used 12 vCPU-minutes."]}}